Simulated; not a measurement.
{"material": "amorphous SiO₂/largely crystalline HfO₂ with an oxide layer of 50% Al and 50% Hg", "family": "dipole layers between amorphous silica and largely crystalline hafnia", "design": {"dopant": "Hg", "codopant": "Al", "share": 50}, "added_cations_1e14_per_cm2": {"Al": 3.63, "Hg": 3.63}, "method": "Learned potentials made this structure. NEP89 quenched the two films, and PET-MAD relaxed them, and then, with every mass set to 25 u, melted the middle of the stack at 5000 K, held it at 3200 K for 4.5 ps, cooled it to 1400 K in 9 ps and then to 100 K, and relaxed it. r²SCAN at 500 eV (PAW, Γ point, dipole correction) then relaxed it for up to 12 steps, towards 0.12 eV/Å. Atoms tagged 0 stayed where the potentials put them, and those tagged 2 moved as one body. The undoped stacks' and crystalline oxides' values were calculated beforehand in the DFT code, with the same PAW files. A threshold shift is the vacuum step of a blank, which is the same stack with a layer of HfO₂, less this stack's.", "check_against_measurements": "This method missed its check: for six elements, differences between mean shifts were 0.32 V off, where 0.25 was allowed and predicting no change gives 0.44. That supports a large change's direction, and not its size. The other quantities are unchecked. Measured with Al alone, in other stacks: +40 mV for each 10¹⁴/cm² (Suarez-Segovia et al., IEEE Electron Device Letters), and +0.12 V for 0.56 nm of its oxide (Zheng et al., IEEE Transactions on Electron Devices, 2022). No measured shift was compared for Hg.", "limits": "There is no silicon channel, gate metal or fixed charge, and the layer was put at the interface by hand. The potentials have no explicit long-range electrostatics. PET-MAD's energies favour large dipoles more than r²SCAN's do, so it probably exaggerates differences between layers. The slab's free faces can set its gap. The melt's height is fixed by an assumed volume for each oxide, which the added thickness mostly repeats.", "note": "This is one small glass. Its step scatters from glass to glass by 0.6 to 1.2 V, depending on the layer, so only the mean of many is a prediction. A state's shares are as the DFT code divides it among the atoms, and another division would give other shares.", "zero_of_the_shifts": "The blank only adds HfO₂ to HfO₂, which should shift nothing, yet its vacuum step lies 0.26 ± 0.05 V from that of the stack with no layer, for an unknown cause. So the zero of these shifts is unsure by about that much, and those from the blank were mostly more negative than the measured ones.", "threshold_shift_of_all_cells_V": {"mean": -0.323, "standard_error": 0.075, "cells": 103, "mean_from_the_stack_with_no_layer": -0.052}, "r2SCAN": {"vacuum_step_hafnia_less_silica_eV": -1.512, "slab_gap_eV": 2.839, "highest_filled_state_shares": {"Si": 0.02, "O": 0.83, "Hf": 0.01, "Al": 0.01, "Hg": 0.13}, "lowest_empty_state_shares": {"Si": 0.02, "O": 0.54, "Hf": 0.03, "Al": 0.03, "Hg": 0.38}, "threshold_shift_V": -0.89, "largest_force_left_eV_per_angstrom": 0.04, "dopants": {"Al": {"effective_coordination_number": 3.91, "oxygen_bond_angstrom": 1.764, "share_of_its_oxygens_on_Si": 0.33, "share_of_its_oxygens_on_Hf": 0.42}, "Hg": {"effective_coordination_number": 2.44, "oxygen_bond_angstrom": 2.102, "share_of_its_oxygens_on_Si": 0.7, "share_of_its_oxygens_on_Hf": 0.2}}, "Si_O_Si_bridges": 42, "oxygens_on_one_Si": 12, "O_O_bonds": 0}, "structure_from_the_learned_potentials": {"cell_angstrom": [10.5, 10.5, 29.0], "elements": "Si O O O O O Si Si Si O O Si O O O O Si O Si O O Si Si O O O Si O O Si O O Si Si O Si O Si O O Si Si Si O O O O O Si O O O O O O O O O Si O O O Si O Si O Si O O O Si O Hf Hf Hf O O O O O O O O O O O O Hf Hf Hf O O Hf Hf Hf O Hf Hf O Hf Hf O O O O O Hf O O O Hf Hf O Hf O O O Hf O Hf O O O O O O O O Hf O O O O O O Hf Hf Hf O Hf O O O O O Al Hg Hg O O Al Hg O O O Hg Al O O O Al O", "tags": "111000101110100101011000000101000111100011001001010100101011011010010101222211222112211111121122212121211122111121112212211112222212212122211122111111111111111111", "positions_angstrom": [[9.603, 6.838, 10.514], [9.202, 5.352, 9.973], [4.978, 0.97, 10.526], [1.648, 9.165, 5.764], [3.771, 7.743, 5.386], [7.476, 1.032, 6.027], [3.987, 6.078, 15.21], [8.667, 5.42, 8.441], [8.073, 3.541, 16.583], [7.924, 7.367, 18.002], [6.146, 6.505, 10.782], [5.131, 8.196, 6.174], [7.393, 8.23, 12.386], [7.151, 5.95, 8.321], [3.136, 3.356, 7.33], [8.381, 7.802, 10.023], [9.757, 3.975, 6.418], [0.469, 7.513, 9.942], [4.71, 3.02, 7.302], [6.274, 3.676, 11.056], [1.972, 4.25, 9.588], [0.182, 9.459, 6.38], [2.316, 7.725, 6.083], [6.136, 0.165, 8.05], [9.752, 8.157, 6.043], [8.655, 4.036, 7.607], [6.038, 0.501, 6.49], [1.772, 8.982, 11.585], [9.465, 2.635, 5.613], [2.512, 4.663, 11.1], [4.958, 1.707, 6.364], [1.26, 6.576, 5.664], [10.224, 6.617, 6.228], [1.864, 7.532, 10.74], [9.646, 4.659, 19.656], [5.885, 2.377, 10.2], [7.619, 3.882, 15.115], [5.891, 5.716, 7.332], [1.317, 1.88, 8.631], [0.708, 3.971, 7.135], [6.166, 0.144, 9.665], [5.623, 5.141, 11.552], [0.189, 0.71, 8.79], [9.818, 6.382, 7.8], [1.896, 6.136, 11.526], [0.458, 9.828, 7.956], [9.933, 0.17, 5.665], [7.215, 1.399, 9.988], [9.016, 1.282, 6.381], [2.142, 3.624, 12.248], [6.062, 6.858, 6.158], [0.179, 0.322, 10.404], [9.345, 1.273, 8.002], [4.539, 5.926, 8.223], [3.315, 7.689, 10.005], [2.402, 7.455, 7.693], [9.76, 9.387, 12.485], [9.585, 5.311, 5.49], [0.524, 10.164, 11.866], [2.783, 6.466, 16.253], [4.741, 8.423, 7.744], [4.011, 7.329, 14.185], [8.926, 8.069, 12.957], [5.104, 2.772, 8.846], [6.982, 7.884, 10.856], [5.697, 9.625, 5.667], [1.774, 3.389, 8.2], [5.944, 5.291, 13.094], [5.662, 4.224, 6.732], [5.014, 10.017, 13.786], [3.788, 7.325, 8.5], [6.182, 9.141, 10.23], [4.404, 4.494, 23.174], [7.904, 9.746, 23.192], [6.154, 1.829, 22.077], [7.904, 0.714, 21.799], [6.273, 4.683, 19.583], [6.172, 9.893, 19.559], [6.155, 8.452, 23.561], [4.405, 3.241, 21.589], [7.908, 8.495, 21.606], [7.265, 2.588, 17.647], [2.706, 9.882, 19.864], [6.152, 5.641, 23.606], [6.15, 0.395, 23.613], [3.56, 4.658, 14.62], [6.221, 2.119, 19.921], [2.67, 6.123, 18.243], [4.457, 8.769, 19.518], [6.047, 6.172, 18.174], [6.15, 7.356, 19.921], [4.404, 0.713, 21.792], [9.642, 6.186, 18.342], [0.871, 3.432, 19.48], [4.403, 9.748, 23.189], [0.903, 0.715, 21.792], [0.904, 4.495, 23.179], [7.861, 3.424, 19.507], [4.406, 8.493, 21.605], [6.048, 0.842, 17.938], [7.902, 4.493, 23.177], [1.436, 2.746, 14.974], [2.654, 0.398, 23.61], [9.545, 2.874, 16.662], [4.414, 7.41, 18.057], [2.53, 4.585, 19.645], [2.655, 7.084, 22.086], [9.65, 3.202, 23.552], [4.374, 4.918, 18.024], [2.766, 0.379, 15.541], [4.414, 3.513, 19.474], [0.948, 8.746, 19.504], [9.657, 8.454, 23.562], [7.924, 8.874, 19.414], [8.063, 4.898, 17.553], [1.206, 2.175, 17.808], [7.904, 5.969, 21.794], [9.653, 1.832, 22.081], [5.727, 0.966, 16.008], [9.655, 7.085, 22.087], [2.656, 5.642, 23.607], [2.658, 7.342, 19.937], [9.718, 9.84, 19.502], [9.629, 7.355, 19.978], [2.576, 2.076, 19.976], [2.655, 3.202, 23.544], [0.899, 3.242, 21.595], [9.655, 0.397, 23.614], [2.654, 1.831, 22.075], [7.903, 3.242, 21.592], [7.965, 10.422, 17.835], [9.654, 5.642, 23.607], [0.905, 5.966, 21.793], [0.841, 7.273, 18.074], [0.904, 8.492, 21.605], [9.866, 0.68, 17.747], [0.904, 9.748, 23.188], [6.154, 7.084, 22.085], [6.153, 3.2, 23.546], [2.745, 0.761, 18.364], [4.319, 2.124, 18.075], [9.617, 2.096, 19.652], [4.405, 5.967, 21.788], [2.654, 8.454, 23.559], [4.102, 4.924, 11.041], [4.467, 0.771, 14.863], [5.811, 3.324, 14.289], [3.671, 9.576, 12.432], [4.057, 2.187, 13.897], [9.618, 6.826, 12.129], [0.738, 3.31, 16.508], [7.078, 6.721, 14.812], [1.113, 10.083, 17.937], [10.358, 0.488, 15.836], [8.84, 7.732, 14.513], [3.211, 8.77, 15.556], [1.162, 0.907, 14.799], [4.31, 10.068, 17.872], [0.829, 4.733, 17.59], [5.502, 6.014, 15.983], [2.728, 3.362, 13.855], [1.155, 0.559, 13.045]]}, "structure_after_r2SCAN": {"cell_angstrom": [10.5, 10.5, 29.0], "elements": "Si O O O O O Si Si Si O O Si O O O O Si O Si O O Si Si O O O Si O O Si O O Si Si O Si O Si O O Si Si Si O O O O O Si O O O O O O O O O Si O O O Si O Si O Si O O O Si O Hf Hf Hf O O O O O O O O O O O O Hf Hf Hf O O Hf Hf Hf O Hf Hf O Hf Hf O O O O O Hf O O O Hf Hf O Hf O O O Hf O Hf O O O O O O O O Hf O O O O O O Hf Hf Hf O Hf O O O O O Al Hg Hg O O Al Hg O O O Hg Al O O O Al O", "tags": "111000101110100101011000000101000111100011001001010100101011011010010101222211222112211111121122212121211122111121112212211112222212212122211122111111111111111111", "positions_angstrom": [[9.583, 6.842, 10.51], [9.19, 5.354, 9.975], [4.958, 0.985, 10.512], [1.648, 9.165, 5.764], [3.771, 7.743, 5.386], [7.476, 1.032, 6.027], [3.846, 6.238, 14.926], [8.667, 5.42, 8.441], [7.944, 3.634, 16.416], [7.76, 7.468, 17.809], [6.108, 6.515, 10.746], [5.131, 8.196, 6.174], [7.364, 8.218, 12.371], [7.151, 5.95, 8.321], [3.136, 3.356, 7.33], [8.359, 7.802, 10.021], [9.757, 3.975, 6.418], [0.438, 7.521, 9.919], [4.71, 3.02, 7.302], [6.213, 3.688, 11.073], [1.93, 4.294, 9.546], [0.182, 9.459, 6.38], [2.316, 7.725, 6.083], [6.136, 0.165, 8.05], [9.752, 8.157, 6.043], [8.655, 4.036, 7.607], [6.038, 0.501, 6.49], [1.721, 8.972, 11.573], [9.465, 2.635, 5.613], [2.46, 4.684, 11.053], [4.958, 1.707, 6.364], [1.26, 6.576, 5.664], [10.224, 6.617, 6.228], [1.832, 7.538, 10.719], [9.496, 4.771, 19.46], [5.87, 2.381, 10.208], [7.498, 3.966, 14.947], [5.891, 5.716, 7.332], [1.317, 1.88, 8.631], [0.708, 3.971, 7.135], [6.146, 0.16, 9.667], [5.552, 5.169, 11.523], [0.189, 0.71, 8.79], [9.818, 6.382, 7.8], [1.844, 6.142, 11.501], [0.458, 9.828, 7.956], [9.933, 0.17, 5.665], [7.202, 1.408, 10.001], [9.016, 1.282, 6.381], [2.066, 3.628, 12.17], [6.062, 6.858, 6.158], [0.134, 0.312, 10.38], [9.345, 1.273, 8.002], [4.539, 5.926, 8.223], [3.29, 7.695, 9.996], [2.402, 7.455, 7.693], [9.723, 9.393, 12.462], [9.585, 5.311, 5.49], [0.486, 10.159, 11.832], [2.644, 6.696, 16.029], [4.741, 8.423, 7.744], [3.777, 7.423, 13.874], [8.899, 8.077, 12.939], [5.104, 2.772, 8.846], [6.952, 7.886, 10.839], [5.697, 9.625, 5.667], [1.774, 3.389, 8.2], [5.803, 5.355, 13.07], [5.662, 4.224, 6.732], [5.018, 10.065, 13.687], [3.788, 7.325, 8.5], [6.171, 9.154, 10.218], [4.239, 4.592, 22.988], [7.739, 9.845, 23.007], [5.989, 1.928, 21.892], [7.739, 0.813, 21.614], [6.112, 4.789, 19.369], [6.021, 9.993, 19.414], [5.99, 8.55, 23.376], [4.24, 3.339, 21.404], [7.742, 8.594, 21.421], [7.131, 2.684, 17.478], [2.544, 9.98, 19.708], [5.987, 5.74, 23.421], [5.986, 0.494, 23.428], [3.371, 4.752, 14.563], [6.06, 2.232, 19.738], [2.509, 6.223, 18.065], [4.302, 8.875, 19.349], [5.87, 6.284, 17.975], [5.989, 7.454, 19.731], [4.239, 0.812, 21.606], [9.483, 6.298, 18.141], [0.715, 3.542, 19.308], [4.238, 9.846, 23.003], [0.738, 0.813, 21.607], [0.739, 4.594, 22.994], [7.708, 3.538, 19.33], [4.241, 8.592, 21.42], [5.906, 0.94, 17.795], [7.737, 4.592, 22.992], [1.325, 2.788, 14.864], [2.489, 0.496, 23.424], [9.414, 2.973, 16.509], [4.235, 7.515, 17.891], [2.368, 4.7, 19.461], [2.49, 7.182, 21.901], [9.485, 3.3, 23.367], [4.197, 5.023, 17.817], [2.64, 0.355, 15.384], [4.26, 3.624, 19.284], [0.79, 8.844, 19.327], [9.492, 8.553, 23.377], [7.765, 8.968, 19.233], [7.922, 4.996, 17.367], [1.06, 2.277, 17.654], [7.739, 6.068, 21.608], [9.488, 1.931, 21.896], [5.608, 1.05, 15.879], [9.49, 7.183, 21.902], [2.491, 5.741, 23.422], [2.482, 7.431, 19.749], [9.563, 9.942, 19.334], [9.469, 7.454, 19.784], [2.417, 2.19, 19.804], [2.49, 3.301, 23.359], [0.734, 3.34, 21.41], [9.49, 0.496, 23.428], [2.489, 1.929, 21.89], [7.738, 3.34, 21.407], [7.807, 10.503, 17.674], [9.489, 5.741, 23.422], [0.74, 6.065, 21.608], [0.683, 7.389, 17.869], [0.739, 8.591, 21.42], [9.704, 0.776, 17.595], [0.739, 9.847, 23.003], [5.99, 7.183, 21.9], [5.988, 3.298, 23.361], [2.594, 0.865, 18.22], [4.158, 2.238, 17.901], [9.457, 2.203, 19.47], [4.24, 6.065, 21.603], [2.489, 8.553, 23.374], [4.046, 4.944, 10.975], [4.359, 0.762, 14.743], [5.694, 3.334, 14.2], [3.614, 9.471, 12.466], [3.938, 2.229, 13.849], [9.601, 6.836, 12.125], [0.601, 3.399, 16.351], [6.973, 6.86, 14.748], [0.965, 10.188, 17.778], [10.214, 0.572, 15.697], [8.806, 7.744, 14.495], [2.698, 8.766, 15.613], [1.043, 0.972, 14.689], [4.166, 10.184, 17.735], [0.704, 4.847, 17.388], [5.315, 6.209, 15.793], [2.631, 3.413, 13.784], [1.093, 0.602, 12.968]]}, "run_times": ["melt and quench of 2 cells with the learned potential PET-MAD, 64 runs (162 atoms): 2,296 to 6,358 s each on 4 vCPUs (AMD EPYC, Intel Xeon).", "r²SCAN relaxation, 126 runs (162 atoms): 115 to 1,462 s each on 16 vCPUs (AMD EPYC, Intel Xeon).", "HSE06 single point, 4 runs (162 atoms): 617 to 666 s each on 16 vCPUs (AMD EPYC)."]}